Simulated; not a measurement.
{"formula": "LaFeSb2", "space_group": "Pmma", "property": "Bader charges", "method": {"name": "r²SCAN, with Bader's analysis of the density", "program": "our DFT code", "known_error": "In our tests on over 100 crystals, our DFT code's and VASP's mean charges of an element differed by 0.01 e in the median, and by about 0.3 e at most, in perchlorates, where our DFT code's match a calculation with all the electrons."}, "notes": ["Sites are numbered by element in the order of the structure's list, and are given only where an element's atoms differ by 0.05 e or more.", "A Bader charge is not an oxidation state: in a salt it's usually smaller, and in an alloy it also counts how the atoms share the space.", "Our own script averages the atoms' charges, and gives any maximum of the density on a bond between two like atoms of a non-metal or metalloid to those atoms.", "Electrons between the atoms, as in an electride, count as an atom's unless the density has a maximum there.", "The values leave out spin–orbit coupling.", "The remaining notes are on the crystal's structure and ground state.", "r²SCAN puts the magnetic metals Cr, Fe and Co too low in energy beside many of their compounds, so one that has been made can seem unstable, most of all where that element is among its competing phases.", "r²SCAN can give a metal moments that are too large, or that the real one lacks, and can choose the wrong order."], "caution": "The crystal's structure or ground state is in some doubt; see the notes after the results.", "values": {"mean_charges_e": {"La": 1.5, "Fe": 0.24, "Sb": -0.87}, "charges_of_unlike_sites_e": {"Sb1": -1.19, "Sb2": -1.08, "Sb3": -0.61}, "mean_basin_volumes_Å3": {"La": 23.2, "Fe": 15.4, "Sb": 31.9}}, "structure": {"cell": {"a": 6.076, "b": 6.141, "c": 10.972}, "sites": [["La", "2e", 0.25, 0, 0.2624], ["La", "2f", 0.25, 0.5, 0.7317], ["Fe", "4g", 0, 0.2887, 0], ["Sb", "2e", 0.25, 0, 0.8689], ["Sb", "2f", 0.25, 0.5, 0.1627], ["Sb", "4h", 0, 0.2472, 0.5]], "relaxed_in": "r²SCAN", "starting_structure": "a calculated one from the Open Quantum Materials Database"}, "ground_state": {"method": "r²SCAN", "program": "our DFT code", "energy_above_hull_meV_per_atom": 78, "magnetic_order": "antiferromagnetic"}, "notes_on_the_results": {"notes": ["The remaining notes are on the crystal's structure and ground state.", "The crystal's relaxation began in space group P4/nmm with 8 atoms in the primitive cell, and didn't keep that symmetry.", "Against the structure on which the magnetic orders were first compared, the lowest one's relaxation strains the crystal by up to 1.5% and shifts atoms by up to 0.23 Å."]}, "run_times": {"this_property": ["Our DFT code, r²SCAN single point with Bader charges (32 atoms, 128 k-points, spin-polarised): 6.6 min on 16 vCPUs (Intel Xeon)."]}}